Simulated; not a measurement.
{"formula": "AgTaWO6", "space_group": "P-31c", "property": "elastic stiffness", "method": {"name": "r²SCAN, from the stresses under strains of about 1% with the atoms relaxed, at 0 K", "program": "dft", "known_error": "In our tests of r²SCAN on semiconductors and insulators without moments, the bulk modulus was typically 6% from the measured one (167 crystals), and the shear modulus 4%, mostly too high (57)."}, "notes": ["The constants are the independent ones, in Voigt's notation, with x along a and y in the plane of a and b.", "The first three moduli are a polycrystal's, as Hill's means of Reuss's and Voigt's bounds, and they give the sound speeds and the Debye temperature. The hydrostatic bulk modulus is a single crystal's, in the limit of zero pressure. The minimum conductivity is Cahill's estimate of what vibrations alone would carry in the same solid fully disordered, at high temperature, and isn't the crystal's.", "An elastically stable crystal can still have unstable vibrations.", "The values leave out spin–orbit coupling.", "The remaining notes are on the crystal's structure and ground state.", "r²SCAN puts Cu's and Ag's filled d levels too high, so such a compound's gap is typically 0.8 to 1.5 eV too narrow, and can close."], "caution": "Some of these results are doubtful; see the notes after them.", "values": {"bulk_modulus_GPa": 83.2, "shear_modulus_GPa": 27.7, "young_modulus_GPa": 74.8, "poisson_ratio": 0.35, "elastically_stable": true, "elastic_constants_GPa": {"C11": 228, "C12": 148, "C13": 35.6, "C33": 64.4, "C44": 13.5, "C15": 0.8}, "density_g_per_cm3": 7.92, "hydrostatic_bulk_modulus_GPa": 59.9, "bulk_modulus_bounds_GPa": [59.9, 107], "shear_modulus_bounds_GPa": [21.9, 33.5], "universal_anisotropy_index": 3.4, "bulk_over_shear_modulus": 3.0, "young_moduli_along_x_y_z_GPa": [129, 129, 57.7], "linear_compressibilities_along_x_y_z_per_TPa": [1.33, 1.33, 14.1], "longitudinal_sound_speed_km_per_s": 3.89, "transverse_sound_speed_km_per_s": 1.87, "mean_sound_speed_km_per_s": 2.1, "debye_temperature_K": 265, "minimum_lattice_thermal_conductivity_W_per_m_K": 0.76}, "structure": {"cell": {"a": 5.239, "c": 10.028}, "sites": [["Ag", "2b", 0, 0, 0], ["Ta", "2c", "1/3", "2/3", 0.25], ["W", "2d", "2/3", "1/3", 0.25], ["O", "12i", 0.0089, 0.3867, 0.6428]], "relaxed_in": "r²SCAN", "starting_structure": "a calculated one from the Alexandria database"}, "ground_state": {"method": "r²SCAN", "program": "dft", "energy_above_hull_meV_per_atom": 73, "magnetic_order": "none"}, "notes_on_the_results": {"notes": ["The crystal is so anisotropic that its polycrystal's moduli are only a rough guide."]}, "run_times": {"this_property": ["r²SCAN relaxation in a fixed cell for the elastic constants, 5 runs (18 atoms, 75 k-points): from 10 s to 11 s (both of those: 6 steps) on 16 vCPUs, summing to 53 s."]}}